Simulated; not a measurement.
{"formula": "PtSn6Sb", "space_group": "C2/m", "property": "orbital make-up of the electronic states", "method": {"name": "r²SCAN, with Löwdin's projections of the states", "program": "our DFT code", "known_error": "In our tests on 61 crystals, our DFT code and VASP agreed within 0.05 eV on a centre and 1 point on a share nine times in ten, but another choice of orbitals often changes a share by 10 to 60% of itself, and typically moves a centre by 0.1 eV, or by 0.3 for an early metal's d and 0.7 for a metal's p."}, "notes": ["Our DFT code projects the states on free atoms' orbitals, made orthogonal by Löwdin's method, and our own script averages over energy, so counts and shares are approximate.", "A shell's centre is the mean energy of the middle 80% of its filled states, over all its element's atoms, and its marks are the means around their 10% and 90% points. Its count includes its share of the bonds, so a formally empty shell has one too.", "Energies are from the Fermi level, and states are counted down to −12 eV, or −17 for Sn 5s, Sn 5p, Sb 5s and Sb 5p. A shell may have gaps between its marks, so its centre is a mean and needn't be a level. Weight in a distant band can pull a mark far out, and the centre too.", "Densities of states are of both spins, and are converged to about 5%, except beside narrow peaks and in dips. Those at the Fermi level are averaged over about 0.1 eV, so beside a steep edge they take in its tail.", "The rest of the states lies in shells that aren't named, such as most elements' outer s, or in no orbital, as between the atoms. Most metals' empty p shells aren't projected on, so their neighbours' counts and shares take in part of that weight.", "These states are calculated without spin–orbit coupling, which would split Pt 5d, Sb 5p and Sn 5p.", "The remaining notes are on the crystal's structure and ground state.", "r²SCAN puts grey tin, the reference for Sn, about 0.1 eV per atom too far below white tin, the metal (against the real difference in Mehl et al., arXiv:2010.07168). So a metal's formation energy can be about 0.1 eV too high for each Sn atom, as our fit to measured intermetallics also finds, with a wide scatter. That changes its energy above the hull only where elemental Sn is a competing phase."], "structure": {"cell": {"a": 13.952, "b": 9.72, "c": 9.802, "beta": 134.32}, "sites": [["Pt", "4e", 0.25, 0.25, 0], ["Sn", "4i", 0.1151, 0, 0.4805], ["Sn", "4i", 0.1843, 0, 0.8382], ["Sn", "8j", 0.0235, 0.3497, 0.6717], ["Sn", "8j", 0.1443, 0.1511, 0.123], ["Sb", "4f", 0.25, 0.25, 0.5]], "relaxed_in": "r²SCAN", "starting_structure": "a calculated one from the Alexandria database"}, "values": {"filled_shells": {"Pt 5d": {"electrons_per_atom": 9.0, "centre_eV": -3.94, "lower_mark_eV": -5.6, "upper_mark_eV": -2.5}, "Sn 5s": {"electrons_per_atom": 1.6, "centre_eV": -7.13, "lower_mark_eV": -9.9, "upper_mark_eV": -2.6}, "Sn 5p": {"electrons_per_atom": 2.4, "centre_eV": -3.02, "lower_mark_eV": -8.0, "upper_mark_eV": -0.6}, "Sb 5s": {"electrons_per_atom": 1.6, "centre_eV": -9.67, "lower_mark_eV": -11.2, "upper_mark_eV": -4.5}, "Sb 5p": {"electrons_per_atom": 3.3, "centre_eV": -3.42, "lower_mark_eV": -7.5, "upper_mark_eV": -1.2}}, "states_at_the_fermi_level_per_eV_per_atom": 0.39, "mean_states_per_eV_per_atom_in_ranges_from_the_fermi_level": {"−1.5 to 0 eV": 0.48, "−0.3 to 0 eV": 0.36, "0 to 0.3 eV": 0.49, "0 to 1.5 eV": 0.42}, "shares_at_the_fermi_level_percent": {"Sn 5p": 74, "Sn 5s": 11, "Pt 5d": 6, "Sb 5p": 4, "Sb 5s": 2, "the rest": 4}, "states_at_the_fermi_level_per_eV_per_atom_of_its_element": {"Pt 5d": 0.17, "Sn 5s": 0.056, "Sn 5p": 0.38, "Sb 5s": 0.063, "Sb 5p": 0.12}}, "ground_state": {"method": "r²SCAN", "program": "our DFT code", "energy_above_hull_meV_per_atom": 120, "magnetic_order": "none"}, "notes_on_the_results": {"notes": ["Within 1.5 eV of the Fermi level the density of states, per eV and atom and averaged over about 0.1 eV, is highest (0.63) at −1.20 eV. Within 1.5 eV of the Fermi level it is lowest (0.32) at the upper end of that range."]}, "run_times": {"this_property": ["Our DFT code, r²SCAN single point with density of states (16 atoms, 5×5×5 k-mesh, 10×10×10 k-mesh for the density of states): 2.6 min on 16 vCPUs (Intel Xeon)."]}}